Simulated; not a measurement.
{"formula": "P2Se", "space_group": "P2_1/m", "property": "orbital make-up of the electronic states", "method": {"name": "r²SCAN+rVV10, with Löwdin's projections of the states", "program": "our DFT code", "known_error": "In our tests on 61 crystals, our DFT code and VASP agreed within 0.05 eV on a centre and 1 point on a share nine times in ten, but another choice of orbitals often changes a share by 10 to 60% of itself, and typically moves a centre by 0.1 eV, or by 0.3 for an early metal's d and 0.7 for a metal's p."}, "notes": ["Our DFT code projects the states on free atoms' orbitals, made orthogonal by Löwdin's method, and our own script averages over energy, so counts and shares are approximate.", "A shell's centre is the mean energy of the middle 80% of its filled states, over all its element's atoms, and its marks are the means around their 10% and 90% points. Its count includes its share of the bonds, so a formally empty shell has one too.", "Energies are from the valence-band top, and states are counted down to −17 eV. A shell may have gaps between its marks, so its centre is a mean and needn't be a level. Weight in a distant band can pull a mark far out, and the centre too.", "The shares of the highest filled and the lowest empty state are means over any states that are degenerate with them. Those within 0.3 eV can differ, since a flatter band nearby can outweigh that state.", "The rest of the states lies in shells that aren't named, such as most elements' outer s, or in no orbital, as between the atoms.", "These states are calculated without spin–orbit coupling, which would split Se 4p."], "caution": "The crystal's structure or ground state is in some doubt; see the notes after the results.", "values": {"filled_shells": {"P 3p": {"electrons_per_atom": 3.2, "centre_eV": null, "lower_mark_eV": null, "upper_mark_eV": -1.9}, "Se 4p": {"electrons_per_atom": 4.2, "centre_eV": -3.82, "lower_mark_eV": -8.2, "upper_mark_eV": -1.6}}, "shares_within_0.3_eV_of_the_valence_band_top_percent": {"Se 4p": 46, "P 3p": 34, "the rest": 20}, "shares_within_0.3_eV_of_the_conduction_band_bottom_percent": {"P 3p": 50, "Se 4p": 33, "the rest": 17}, "shares_of_the_highest_filled_state_percent": {"Se 4p": 55, "P 3p": 27, "the rest": 17}, "shares_of_the_lowest_empty_state_percent": {"P 3p": 56, "Se 4p": 32, "the rest": 12}}, "structure": {"cell": {"a": 5.28, "b": 3.391, "c": 7.475, "beta": 107.5}, "sites": [["P", "2e", 0.0317, 0.25, 0.1048], ["P", "2e", 0.6186, 0.25, 0.133], ["Se", "2e", 0.311, 0.25, 0.6459]], "relaxed_in": "r²SCAN+rVV10", "starting_structure": "a calculated one from the Alexandria database"}, "ground_state": {"method": "r²SCAN+rVV10", "program": "our DFT code", "energy_above_hull_meV_per_atom": 38, "magnetic_order": "none"}, "notes_on_the_results": {"notes": ["Part of P 3p lies far down, among the s bands, which pull its lower mark down to −12.2 eV, and can pull its centre too, which comes out at −5.48 eV, so neither is given as a value.", "The remaining notes are on the crystal's structure and ground state.", "In r²SCAN+rVV10, a gap as narrow as this crystal's is often half the real one, or less."]}, "run_times": {"this_property": ["Our DFT code, r²SCAN+rVV10 single point with density of states (6 atoms, 216 k-points, 1,408-point k-mesh for the density of states): 15 s on 16 vCPUs (AMD EPYC)."]}}